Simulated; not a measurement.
{"material": "amorphous Si₁O₁.₇₁N₀.₁₉ on GaN", "family": "amorphous insulators on GaN and silicon carbide", "design": {"channel": "GaN", "host": "Si", "guest": "Si", "share": 0.1, "nitrogen": 0.1}, "what": "one cell of amorphous Si₁O₁.₇₁N₀.₁₉", "formula": "N8O70Si41", "method": "Quenched from the melt with the learned potential PET-MAD, which also gave the vibrations, and relaxed with its cell in r²SCAN (our DFT code). The gap with vibrations is from one snapshot, so its difference from the gap at rest is noisy. A gap is at Γ. It passes over one filled level for every 20 anions, and up to as many empty ones that are spread over fewer than ten atoms. The optical permittivity is from r²SCAN in VASP.", "check_against_measurements": {"summary": "Barriers for holes were compared with 18 photoemission values from three groups, mostly of simple oxides on GaN. A change of insulator within one group's values was 0.63 eV off, against 1.03 eV for predicting no change, but among the metal oxides alone it was hardly better than predicting no change. Barriers for electrons failed the same check (1.6 eV off, no better than no change), and oxynitrides, the interface's own dipole and the other properties are unchecked.", "properties": {"barrier for holes": {"bar": "missed, with an error in a change of 0.63 eV, where 0.5 was allowed and predicting no change gives 1.03", "least_change_taken_as_resolved": "0.65 eV"}}, "failed": {"barrier for electrons": "an error in a change of 1.63 eV, against a bar of 0.50 and 1.60 for predicting no change"}}, "known_limit": "Against 12 measured cases on GaN and SiC, ten of this method's conduction edges were within about 0.8 eV, as often high as low. MgO's was about 3 eV too low, and that of an oxide of Al and Ti 1.5 eV too high. So a change in the barrier for electrons between insulators was no better than predicting none.", "caveats": ["By our own rule, a cell is partly crystallised if its cations' strongest Bragg peak is over half a perfect crystal's. Glassy ones have 0.15 to 0.4 of it, and some lie between.", "The hybrid's gaps of these glasses can miss those of real films by about 2 eV either way. Silica's is 9.9 eV against a measured 8.9 (Afanas'ev and Stesmans, 2000), and MgO's barriers on GaN are 2.3 eV for holes and 0.1 for electrons, against a measured 1.2 and 2.8 (Supardan and colleagues, 2019)."], "quench_ps": 14.1, "partly_crystallised": false, "density_g_cm3": 2.474, "optical_permittivity_zz": 2.374, "gap_ev": {"r2scan": 5.24, "hse06": 6.296, "dielectric_dependent_pbe0": 8.755, "dielectric_dependent_pbe0_with_vibrations": 8.511}, "cations": {"Si": {"anions_around": 4.024, "median_bond_angstrom": 1.626}}, "largest_force_left_ev_angstrom": 0.038, "structure_from_learned_potential": {"lattice_angstrom": [[11.718, 0.0, 0.0], [0.0, 11.718, 0.0], [0.0, 0.0, 11.718]], "sites_fractional": [["O", 0.3352, 0.9309, 0.2092], ["O", 0.1448, 0.6, 0.2463], ["O", 0.3419, 0.5221, 0.151], ["O", 0.6884, 0.1954, 0.9901], ["Si", 0.5779, 0.1454, 0.5322], ["O", 0.4098, 0.3339, 0.8457], ["Si", 0.3407, 0.3146, 0.7281], ["O", 0.4714, 0.197, 0.4539], ["Si", 0.4641, 0.4927, 0.0913], ["N", 0.291, 0.948, 0.4615], ["O", 0.5253, 0.0955, 0.646], ["O", 0.9658, 0.7747, 0.0143], ["Si", 0.638, 0.7633, 0.7581], ["O", 0.1042, 0.8133, 0.8307], ["Si", 0.7232, 0.9438, 0.1278], ["O", 0.6294, 0.0614, 0.8154], ["Si", 0.703, 0.4432, 0.7504], ["Si", 0.8693, 0.718, 0.0996], ["Si", 0.1824, 0.1161, 0.805], ["Si", 0.1857, 0.0483, 0.4433], ["O", 0.2966, 0.2419, 0.0205], ["O", 0.8445, 0.3334, 0.4594], ["Si", 0.0223, 0.0712, 0.6126], ["Si", 0.0347, 0.2603, 0.214], ["O", 0.9305, 0.6652, 0.2144], ["Si", 0.6064, 0.0934, 0.9454], ["Si", 0.9119, 0.0558, 0.2212], ["O", 0.8216, 0.0421, 0.1181], ["Si", 0.0303, 0.6445, 0.3101], ["O", 0.1284, 0.5649, 0.8075], ["O", 0.4803, 0.1494, 0.9628], ["Si", 0.4207, 0.271, 0.9698], ["O", 0.47, 0.8097, 0.0537], ["O", 0.9782, 0.5083, 0.9653], ["O", 0.4841, 0.0078, 0.3455], ["O", 0.4263, 0.9193, 0.6524], ["Si", 0.5348, 0.9793, 0.7309], ["Si", 0.4789, 0.5722, 0.8254], ["N", 0.1273, 0.1461, 0.541], ["O", 0.9043, 0.744, 0.8026], ["O", 0.546, 0.6067, 0.4061], ["O", 0.8633, 0.9094, 0.4457], ["Si", 0.8424, 0.5112, 0.9537], ["Si", 0.155, 0.881, 0.7225], ["N", 0.6233, 0.9746, 0.0294], ["O", 0.9421, 0.5861, 0.6303], ["O", 0.0209, 0.1273, 0.1745], ["N", 0.0518, 0.2736, 0.358], ["O", 0.147, 0.3722, 0.9151], ["O", 0.4203, 0.3299, 0.6165], ["O", 0.4767, 0.9254, 0.8562], ["Si", 0.398, 0.3121, 0.4787], ["O", 0.2741, 0.7376, 0.1283], ["O", 0.0415, 0.1248, 0.7471], ["O", 0.595, 0.8258, 0.4209], ["O", 0.2367, 0.8079, 0.6422], ["O", 0.4748, 0.5639, 0.9681], ["O", 0.797, 0.387, 0.9937], ["N", 0.6702, 0.0457, 0.4694], ["O", 0.441, 0.411, 0.3922], ["Si", 0.6078, 0.9544, 0.3738], ["Si", 0.2337, 0.6074, 0.1402], ["O", 0.9505, 0.9239, 0.2429], ["N", 0.8634, 0.1206, 0.3473], ["Si", 0.7176, 0.3687, 0.5033], ["O", 0.6588, 0.2554, 0.5512], ["Si", 0.1262, 0.2862, 0.4817], ["O", 0.5737, 0.4791, 0.7835], ["O", 0.2203, 0.9884, 0.7811], ["O", 0.7267, 0.3138, 0.7963], ["O", 0.7338, 0.6918, 0.6856], ["O", 0.447, 0.7501, 0.2707], ["O", 0.5206, 0.689, 0.7657], ["N", 0.8062, 0.5281, 0.8138], ["O", 0.4798, 0.3603, 0.0553], ["O", 0.803, 0.6128, 0.0378], ["Si", 0.98, 0.8875, 0.3724], ["Si", 0.3489, 0.9948, 0.3318], ["Si", 0.9013, 0.263, 0.3581], ["Si", 0.9782, 0.8246, 0.8864], ["O", 0.5492, 0.504, 0.2031], ["O", 0.1143, 0.3149, 0.1194], ["Si", 0.4953, 0.733, 0.3995], ["Si", 0.3444, 0.8581, 0.566], ["O", 0.6791, 0.9527, 0.2578], ["Si", 0.5522, 0.8684, 0.9573], ["O", 0.8905, 0.0883, 0.5758], ["Si", 0.1079, 0.5041, 0.9285], ["O", 0.2606, 0.311, 0.4614], ["O", 0.2547, 0.1015, 0.3315], ["O", 0.3511, 0.5648, 0.7671], ["Si", 0.0424, 0.5276, 0.5496], ["Si", 0.8542, 0.6375, 0.7277], ["O", 0.7737, 0.8146, 0.1199], ["Si", 0.7743, 0.2727, 0.9197], ["O", 0.1671, 0.5758, 0.595], ["N", 0.1164, 0.1427, 0.9346], ["O", 0.661, 0.4217, 0.3893], ["O", 0.8891, 0.1948, 0.9021], ["O", 0.0408, 0.7658, 0.3771], ["O", 0.011, 0.5568, 0.4167], ["O", 0.2783, 0.1925, 0.7502], ["Si", 0.8169, 0.0415, 0.4634], ["O", 0.6515, 0.7876, 0.8974], ["O", 0.9512, 0.966, 0.8889], ["O", 0.0554, 0.9387, 0.6407], ["Si", 0.1648, 0.2656, 0.0003], ["O", 0.3985, 0.7506, 0.496], ["Si", 0.226, 0.5334, 0.7148], ["Si", 0.5472, 0.4853, 0.342], ["O", 0.0594, 0.3869, 0.5537], ["O", 0.0681, 0.9837, 0.4137], ["O", 0.6305, 0.8822, 0.6919], ["Si", 0.3853, 0.81, 0.1627], ["O", 0.234, 0.3964, 0.7042], ["O", 0.9008, 0.3074, 0.2238], ["O", 0.7233, 0.4523, 0.6129], ["O", 0.1756, 0.5736, 0.0223], ["Si", 0.9835, 0.1006, 0.8839]]}, "structure_after_r2scan": {"lattice_angstrom": [[11.918, 0.279, 0.015], [0.279, 11.79, 0.091], [0.015, 0.091, 11.391]], "sites_fractional": [["O", 0.3334, 0.9296, 0.2018], ["O", 0.1631, 0.6222, 0.2652], ["O", 0.3296, 0.5182, 0.1359], ["O", 0.6914, 0.1936, 0.9819], ["Si", 0.5729, 0.1503, 0.5275], ["O", 0.4113, 0.3187, 0.8458], ["Si", 0.3397, 0.3097, 0.7276], ["O", 0.475, 0.2085, 0.4384], ["Si", 0.4559, 0.4926, 0.0852], ["N", 0.2897, 0.9449, 0.4574], ["O", 0.508, 0.0961, 0.6347], ["O", 0.9707, 0.778, 0.0186], ["Si", 0.6373, 0.7644, 0.7493], ["O", 0.106, 0.8118, 0.8335], ["Si", 0.7289, 0.9388, 0.1272], ["O", 0.6189, 0.0668, 0.8057], ["Si", 0.7055, 0.4476, 0.7487], ["Si", 0.8807, 0.7159, 0.1037], ["Si", 0.1815, 0.1187, 0.7992], ["Si", 0.1827, 0.0458, 0.4398], ["O", 0.3029, 0.2307, 0.0331], ["O", 0.8351, 0.3292, 0.4596], ["Si", 0.0187, 0.0725, 0.611], ["Si", 0.0286, 0.2543, 0.2119], ["O", 0.9442, 0.6675, 0.2218], ["Si", 0.6114, 0.0932, 0.9422], ["Si", 0.9106, 0.0527, 0.2185], ["O", 0.823, 0.0346, 0.114], ["Si", 0.0403, 0.6501, 0.3216], ["O", 0.1472, 0.5753, 0.8205], ["O", 0.4887, 0.145, 0.9801], ["Si", 0.422, 0.2642, 0.9779], ["O", 0.4801, 0.8106, 0.0573], ["O", 0.9812, 0.4813, 0.9375], ["O", 0.4795, 0.0081, 0.3413], ["O", 0.4179, 0.9223, 0.6558], ["Si", 0.5265, 0.9828, 0.7268], ["Si", 0.4822, 0.5735, 0.8163], ["N", 0.126, 0.1426, 0.5417], ["O", 0.9068, 0.7474, 0.805], ["O", 0.5498, 0.6048, 0.4088], ["O", 0.8635, 0.9126, 0.4536], ["Si", 0.8481, 0.5053, 0.952], ["Si", 0.1547, 0.8822, 0.7247], ["N", 0.6342, 0.9696, 0.0222], ["O", 0.9462, 0.5839, 0.6381], ["O", 0.0154, 0.1232, 0.1693], ["N", 0.0428, 0.269, 0.3597], ["O", 0.1765, 0.382, 0.9302], ["O", 0.4141, 0.3275, 0.6112], ["O", 0.4774, 0.9302, 0.8583], ["Si", 0.3905, 0.3161, 0.4702], ["O", 0.2818, 0.7362, 0.1113], ["O", 0.0392, 0.1287, 0.7466], ["O", 0.5915, 0.825, 0.418], ["O", 0.2379, 0.808, 0.6442], ["O", 0.471, 0.5666, 0.962], ["O", 0.7945, 0.3883, 0.9976], ["N", 0.6659, 0.0467, 0.4681], ["O", 0.426, 0.4245, 0.3908], ["Si", 0.6041, 0.955, 0.3735], ["Si", 0.2294, 0.6152, 0.1409], ["O", 0.9543, 0.9219, 0.2466], ["N", 0.8582, 0.12, 0.3447], ["Si", 0.7085, 0.3639, 0.5031], ["O", 0.6537, 0.2531, 0.558], ["Si", 0.1238, 0.2826, 0.4811], ["O", 0.575, 0.4733, 0.7839], ["O", 0.216, 0.9887, 0.7812], ["O", 0.7415, 0.3186, 0.7924], ["O", 0.741, 0.7032, 0.6758], ["O", 0.4388, 0.7459, 0.2741], ["O", 0.5279, 0.686, 0.753], ["N", 0.7982, 0.5364, 0.8141], ["O", 0.476, 0.3599, 0.0559], ["O", 0.8275, 0.6076, 0.0426], ["Si", 0.9806, 0.8891, 0.3819], ["Si", 0.3467, 0.9939, 0.3259], ["Si", 0.8954, 0.2599, 0.3572], ["Si", 0.9809, 0.8277, 0.8871], ["O", 0.5359, 0.5098, 0.1998], ["O", 0.1128, 0.3092, 0.1234], ["Si", 0.4968, 0.7321, 0.4023], ["Si", 0.3436, 0.8574, 0.5684], ["O", 0.6803, 0.9527, 0.2582], ["Si", 0.5572, 0.8688, 0.957], ["O", 0.8874, 0.0927, 0.5763], ["Si", 0.1114, 0.5053, 0.9356], ["O", 0.2554, 0.3058, 0.4542], ["O", 0.2481, 0.0994, 0.3241], ["O", 0.3595, 0.567, 0.7528], ["Si", 0.0457, 0.524, 0.556], ["Si", 0.855, 0.6433, 0.7299], ["O", 0.779, 0.8081, 0.125], ["Si", 0.7785, 0.2744, 0.9225], ["O", 0.1662, 0.5744, 0.5959], ["N", 0.1218, 0.1512, 0.933], ["O", 0.6453, 0.4091, 0.385], ["O", 0.8957, 0.1978, 0.9148], ["O", 0.0387, 0.7658, 0.3972], ["O", 0.0169, 0.553, 0.4191], ["O", 0.2757, 0.191, 0.7425], ["Si", 0.8115, 0.0438, 0.4652], ["O", 0.6502, 0.7825, 0.8922], ["O", 0.9598, 0.9711, 0.8927], ["O", 0.0518, 0.94, 0.6442], ["Si", 0.175, 0.2651, 0.0056], ["O", 0.405, 0.7487, 0.5051], ["Si", 0.2327, 0.5367, 0.7169], ["Si", 0.537, 0.4867, 0.3417], ["O", 0.0618, 0.3836, 0.5603], ["O", 0.0662, 0.9844, 0.4179], ["O", 0.6222, 0.8852, 0.6842], ["Si", 0.3852, 0.8074, 0.1581], ["O", 0.2369, 0.4003, 0.7119], ["O", 0.8962, 0.3048, 0.2188], ["O", 0.7173, 0.455, 0.6065], ["O", 0.1376, 0.5814, 0.0465], ["Si", 0.991, 0.1044, 0.8904]]}, "run_times": ["r²SCAN and HSE06 on the channel's crystal in our DFT code (4 atoms): 11 s on 16 vCPUs (Intel Xeon).", "melt, quench and vibrations of the glass with PET-MAD, 6 runs (119 atoms): 1,652 to 2,579 s each on 4 vCPUs (AMD EPYC).", "r²SCAN relaxation of the glass in our DFT code, 6 runs (119 atoms): 101 to 241 s each on 16 vCPUs (AMD EPYC, Intel Xeon).", "levels of the glass in our DFT code, once with HSE06 and twice with dielectric-dependent PBE0, 6 runs (119 atoms): 208 to 285 s each on 16 vCPUs (AMD EPYC).", "melt and quench of the insulator on the channel with PET-MAD, 10 runs (301 atoms): 789 to 1,526 s each on 16 vCPUs (AMD EPYC, Intel Xeon).", "r²SCAN relaxation of the stack in our DFT code, 10 runs (391 atoms): 359 to 948 s each on 16 vCPUs (AMD EPYC, Intel Xeon)."]}